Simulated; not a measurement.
{"formula": "Ag3TaTe4", "space_group": "P-43m", "property": "refractive index and optical absorption", "method": {"name": "r²SCAN+rVV10 by independent particles, moved to HSE06's gap, without excitons, local fields, phonons or spin–orbit coupling", "program": "dft", "known_error": "In our tests on 54 crystals with direct gaps over 1.2 eV, it missed the refractive index measured below the gap by 3% on average, while Abbe numbers were about a quarter too high, and absorption near the edge was often only half the measured."}, "notes": ["If p, d or f levels of Te form a band edge, spin–orbit coupling mixes them, which can brighten a weak or forbidden transition, though not one that parity forbids.", "The onsets share the error of HSE06's gap. In our tests on nine compounds of Cu with an early transition metal, HSE06 was usually too wide, by 0.3 eV on average, and in two such oxides of Ag it was within 0.25.", "Coordinates of k are in the reciprocal axes of the conventional cell.", "The remaining notes are on the crystal's structure and ground state.", "r²SCAN+rVV10 puts Cu's and Ag's filled d levels too high, so such a compound's gap is typically 0.6 to 1.1 eV too narrow, and can close.", "With spin–orbit coupling a gap in r²SCAN+rVV10 is usually too narrow, so it needn't be nearer the real one than the gap without."], "caution": "Some of these results are doubtful; see the notes after them.", "values": {"refractive_index_at_long_wavelengths": 2.75, "electronic_permittivity": 7.58, "refractive_index_at_589_nm": 3.2, "abbe_number": null, "onset_of_direct_absorption_at_1_per_μm_eV": 2.49, "onset_above_band_gap_eV": 0.59, "onset_of_direct_absorption_at_10_per_μm_eV": 2.63, "direct_absorption_at_589_nm_per_μm": 0, "efficiency_of_an_ideal_solar_cell_0.5_μm_thick_by_direct_absorption_percent": 10.0}, "structure": {"cell": {"a": 6.352}, "sites": [["Ag", "3c", 0, 0.5, 0.5], ["Ta", "1b", 0.5, 0.5, 0.5], ["Te", "4e", 0.2548, 0.2548, 0.2548]], "relaxed_in": "r²SCAN+rVV10", "starting_structure": "a calculated one, made by putting other elements into a structure from the Materials Project or the Crystallography Open Database and relaxing it with the learned potential PET-OMat"}, "ground_state": {"method": "r²SCAN+rVV10", "program": "dft", "energy_above_hull_meV_per_atom": 0, "magnetic_order": "none"}, "notes_on_the_results": {"notes": ["Every transition is moved up by 0.47 eV, which makes the least direct gap 2.29 eV, as in HSE06. The band gap in HSE06 is 1.90 eV, and without phonons nothing is absorbed between the two.", "The transition across r²SCAN+rVV10's least direct gap, at a point near k = (0.5, 0.5, 0.21), is forbidden or nearly so: its Kane energy 2|p|²/m is under 0.01 eV. The first transition at that point whose mean Kane energy is 1 eV or more lies 0.56 eV higher.", "Up to 9 eV, the mean ε₂, smoothed, has peaks of 13 at 3.2 eV, 8.9 at 4.1 eV, 9.2 at 4.9 eV and 8.6 at 7.4 eV.", "The index rises by 0.8380 from 656 to 486 nm, for an Abbe number of 2.6, which doesn't count, since the crystal absorbs at or near those wavelengths.", "Sunlight (AM1.5G) offers 16.9 mA/cm² above the band gap of 1.90 eV, of which a film 500 nm thick on a mirror, with no reflection at its front, absorbs 6.9 by direct transitions. With only the radiative loss of a perfect absorber with that gap, a film's efficiency would be 10.0%. With so indirect a gap a real film also absorbs with a phonon's help, as silicon does, and could be far more efficient.", "Spin–orbit coupling, which is left out, narrows the band gap by 0.15 eV, but hardly changes the least direct one.", "The remaining notes are on the crystal's structure and ground state.", "The crystal's relaxation began in space group Cmm2 with 8 atoms in the primitive cell, and ended within 0.03 Å of the higher symmetry of space group P-43m."]}, "run_times": {"this_property": ["HSE06 single point with band energies (8 atoms, 54 k-points, bands at 8 k-points): 31 s on 16 vCPUs (AMD EPYC).", "r²SCAN+rVV10 single point with independent-particle optics, 2 runs (8 atoms, 96 k-points): 49 s (1 k-point for the optics, 22 empty bands) and 9.0 min (50 empty bands) on 4 vCPUs (AMD EPYC).", "Together these used 48 vCPU-minutes."]}}